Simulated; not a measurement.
{"formula": "Ca2Cu3AgAs4", "space_group": "P-4m2", "property": "Bader charges", "method": {"name": "r²SCAN, with Bader's analysis of the density", "program": "our DFT code", "known_error": "In our tests on over 100 crystals, our DFT code's and VASP's mean charges of an element differed by 0.01 e in the median, and by about 0.3 e at most, in perchlorates, where our DFT code's match a calculation with all the electrons."}, "notes": ["Sites are numbered by element in the order of the structure's list, and are given only where an element's atoms differ by 0.05 e or more.", "A Bader charge is not an oxidation state: in a salt it's usually smaller, and in an alloy it also counts how the atoms share the space.", "Our own script averages the atoms' charges, and gives any maximum of the density on a bond between two like atoms of a non-metal or metalloid to those atoms.", "Electrons between the atoms, as in an electride, count as an atom's unless the density has a maximum there."], "values": {"mean_charges_e": {"Ca": 1.45, "Cu": 0.05, "Ag": -0.07, "As": -0.75}, "charges_of_unlike_sites_e": {"Cu1": 0.16, "Cu2": 0.0, "As1": -0.51, "As2": -0.51, "As3": -0.99}, "mean_basin_volumes_Å3": {"Ca": 14.0, "Cu": 14.6, "Ag": 19.1, "As": 23.4}}, "structure": {"cell": {"a": 4.204, "c": 10.44}, "sites": [["Ca", "2g", 0, 0.5, 0.2482], ["Cu", "1a", 0, 0, 0], ["Cu", "2g", 0, 0.5, 0.6267], ["Ag", "1b", 0.5, 0.5, 0], ["As", "1c", 0.5, 0.5, 0.5], ["As", "1d", 0, 0, 0.5], ["As", "2g", 0, 0.5, 0.8522]], "relaxed_in": "r²SCAN", "starting_structure": "a calculated one from the Alexandria database"}, "ground_state": {"method": "r²SCAN", "program": "our DFT code", "energy_above_hull_meV_per_atom": 48, "magnetic_order": "none"}, "run_times": {"this_property": ["Our DFT code, r²SCAN single point with Bader charges (10 atoms, 486 k-points): 38 s on 4 vCPUs (AMD EPYC)."]}}